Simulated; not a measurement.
{"material": "HfO2 with Sc on 6.25% of the cation sites and compensating vacancies on 1.56% of the O sites, as a (111) film at +3% biaxial strain", "wanted": "its permittivity, stiffness and piezoelectric constants", "series": ["Fluorite oxides with 2 Sc on cation sites and 1 anion vacancy, in a cell of 32 formula units, as a (111) film at +3% strain: the host changes", "HfO2 with 2 X on cation sites and 1 anion vacancy, in a cell of 32 formula units, as a (111) film at +3% strain: the element X changes", "HfO2 with 2 Sc on cation sites and 1 anion vacancy, in a cell of 32 formula units, as a (111) film: the strain changes"], "method": "Plane-wave PAW DFT in our DFT code, at 0 K, in a neutral periodic cell of 32 formula units, Hf30Sc2O63, with a smooth cutoff centred at 570 eV (510 in HSE06). Structures were searched with the learned potential PET-MAD, and relaxed on the forces of r²SCAN+rVV10. The cations are in one fixed quasi-random arrangement. Vacancies and guest anions are on the lowest sites that a search of each stress-free phase found. The search for the tetragonal phase leans against forms in which Hf and Zr lose their eighth bond, so such a form can lie lower. The film is a bulk cell with no surfaces, whose plane is held at this strain from the same composition's stress-free polar phase (positive is tensile). It can stretch and shear out of that plane. The other phases are clamped to that plane, each in the lowest of the orientations that fit it best. One that wasn't found may last in an orientation that fits less well. Values in r²SCAN, PBEsol and LDA are each relaxed again in that functional, on its own lattice. Gaps are between the last filled and the first empty level on four k-points that include Γ, after a search for lower electronic states, and HSE06's are on the r²SCAN+rVV10 structures. Optical permittivities and Born charges are by perturbation theory, on k-points that our DFT code refines. The ions' harmonic response, the stiffness and the Berry phases are by finite differences on the k-point (¼, ¼, ¼).", "definitions": "Permittivities are relative and at fixed strain, stiffnesses are at fixed field, and piezoelectric constants are the proper ones. All are those of one domain, with no part from moving walls, hopping defects or a change of phase. Axes 1, 2 and 3 are x, y and z, which lie along or near each cell's a, b and c. In the polar phase a is the long axis, and c points along the polarisation as counted from the fluorite structure. The tetragonal phase has a cell like the fluorite's, and its fourfold axis is that of its largest shift, which is usually a. d33f is along the normal of the film, with the plane across it clamped. A mean is a third of the trace. Stiffnesses are the slopes of the stress in the strained state, and C13 is that of σ3. The effective polar frequency is that at which one vibration with all the Born charges' strength would give the ions' part of the permittivity. The shifts are means along axis 3, for a field or a strain along it, and linearity is tested only there. Coordinations are Hoppe's effective ones.", "known_errors": ["Mean errors of r²SCAN+rVV10 against measurements at room temperature, with marks that were set beforehand: monoclinic and polar fluorites' static permittivity, 17% on 4 values (mark 25%); bulk yttria-stabilised zirconia's static permittivity, 21% on 4 values (mark 20%) and 44% on 1 change with doping, which misses; doped tetragonal and cubic films' static permittivity, 41% on 6 values (mark 25%), which misses; yttria-stabilised zirconia's optical permittivity, 9% on 1 value (mark 10%).", "For HfO2 and its alloys alone, the sizes were off by these amounts: static permittivity −31 to +145% (8 values).", "For ZrO2 and its alloys alone, the sizes were off by these amounts: static permittivity −11 to +27% (6 values); optical permittivity +9% (1 value).", "Laboratories differ by up to about half on these permittivities. Stiffnesses, piezoelectric constants, strained films and uncompensated vacancies weren't checked against measurements.", "Against denser k-meshes, in one or two doped cells, the semilocal permittivities, stiffnesses and e33 moved by 0.2% at most, and the shears' e by under 2%, but the one k-point splits tetragonal HfO2's two equal principal values by up to 6%.", "In 16 polar cells VASP, along our DFT code's patterns of shifts, differed on average by 2.9% in the ions' part of ε33, 3.7% in e33 and 0.6% in C33.", "In 3 doped hafnias, the standard deviation between two or three quasi-random arrangements was 0 to 2% in the monoclinic phase's mean static permittivity, 1 to 5% in the polar one's, 18 to 39% in the tetragonal one's and 7 to 43% in e33.", "In 5 doped zirconias, the standard deviation between two or three quasi-random arrangements was 0 to 1% in the monoclinic phase's mean static permittivity, 1 to 10% in the polar one's, 2 to 7% in the tetragonal one's and 3 to 32% in e33."], "doubts": ["Some of these results are doubtful; see the notes after them."], "phases": {"polar orthorhombic (Pca2₁)": {"mean_static_permittivity": {"r²SCAN+rVV10": 26.7, "r²SCAN": 29.7, "PBEsol": 28.9, "LDA": 26.2}, "static_permittivity_normal_to_the_film": {"r²SCAN+rVV10": 24.3, "r²SCAN": 26.6, "PBEsol": 26.3, "LDA": 24.5}, "static_permittivity_11_22_33": {"r²SCAN+rVV10": [20.3, 27.8, 31.9], "r²SCAN": [20.4, 30.1, 38.6], "PBEsol": [21.8, 30.4, 34.4], "LDA": [21.0, 27.8, 29.9]}, "mean_optical_permittivity": {"r²SCAN+rVV10": 4.67, "r²SCAN": 4.63, "PBEsol": 5.07, "LDA": 5.1}, "e33_C_per_m2": {"r²SCAN+rVV10": -1.87, "r²SCAN": -3.15, "PBEsol": -1.95, "LDA": -1.46}, "e31_C_per_m2": {"r²SCAN+rVV10": -3.85, "r²SCAN": -6.45, "PBEsol": -4.01, "LDA": -2.53}, "e32_C_per_m2": {"r²SCAN+rVV10": -2.31, "r²SCAN": -3.57, "PBEsol": -2.43, "LDA": -1.82}, "e15_C_per_m2": {"r²SCAN+rVV10": -0.57, "r²SCAN": -0.86, "PBEsol": -0.6, "LDA": -0.35}, "e24_C_per_m2": {"r²SCAN+rVV10": 0.66, "r²SCAN": 0.54, "PBEsol": 0.71, "LDA": 0.85}, "d33f_pm_per_V": {"r²SCAN+rVV10": 1.66, "r²SCAN": 1.11, "PBEsol": 2.09, "LDA": 2.46}, "C11_C22_C33_GPa": {"r²SCAN+rVV10": [231, 367, 374], "r²SCAN": [95, 332, 340], "PBEsol": [216, 347, 356], "LDA": [303, 380, 386]}, "C23_C13_C12_GPa": {"r²SCAN+rVV10": [101, 47, 72], "r²SCAN": [71, -19, 6], "PBEsol": [96, 46, 67], "LDA": [115, 83, 107]}, "C44_C55_C66_GPa": {"r²SCAN+rVV10": [76, 37, 90], "r²SCAN": [73, -11, 81], "PBEsol": [70, 30, 83], "LDA": [75, 53, 95]}, "gap_eV": {"r²SCAN+rVV10": 4.04, "r²SCAN": 4.16, "PBEsol": 3.68, "LDA": 3.61, "HSE06": 5.21}, "lattice_constants_A": {"r²SCAN+rVV10": [5.293, 5.08, 5.105], "r²SCAN": [5.315, 5.094, 5.116], "PBEsol": [5.288, 5.078, 5.102], "LDA": [5.235, 5.036, 5.06]}, "what_explains_them_in_r²SCAN+rVV10": {"angles_deg": [92.2, 92.1, 92.0], "volume_per_cation_site_A3": 34.25, "density_g_per_cm3": 9.777, "by_element": {"Sc": {"coordination": 5.9, "bond_A": 2.138, "bader_charge_e": 2.12, "mean_born_charge_e": 3.9, "shift_against_O_pm_per_MV_per_cm": 1.58, "shift_against_O_pm_per_percent_of_strain": -1.98}, "Hf": {"coordination": 6.5, "bond_A": 2.137, "bader_charge_e": 2.73, "mean_born_charge_e": 5.17, "shift_against_O_pm_per_MV_per_cm": 1.14, "shift_against_O_pm_per_percent_of_strain": -1.2}, "O": {"coordination": 3.3, "bond_A": 2.139, "bader_charge_e": -1.37, "mean_born_charge_e": -2.59}}, "mean_stress_in_the_plane_GPa": 8.6, "anions'_mean_polar_shift_A": 0.227, "vacancies'_and_guest_anions'_sites": [{"what": "anion vacancy", "bonded_sites": ["Hf", "Hf", "Sc"], "nearest_dopant_A": 2.1}], "effective_polar_frequency_per_cm": 262, "ions'_part_of_the_permittivity_33": {"linear": 27.2, "between fields of ±1 MV/cm": 27.2}, "with_the_ions_clamped": {"e33_C_per_m2": 0.54, "C33_GPa": 428}, "ions'_part_of_e33_C_per_m2": {"linear": -2.4, "between strains of ±0.5%": -2.42}}}, "tetragonal (P4₂/nmc)": {"orientation": "It has its fourfold axis at about 55° to the film's normal.", "mean_static_permittivity": {"r²SCAN+rVV10": 27.5, "r²SCAN": 27.5, "PBEsol": 28.6, "LDA": 28.1}, "static_permittivity_normal_to_the_film": {"r²SCAN+rVV10": 21.5, "r²SCAN": 22.3, "PBEsol": 22.7, "LDA": 21.7}, "static_permittivity's_principal_values": {"r²SCAN+rVV10": [18.0, 24.1, 40.4], "r²SCAN": [18.0, 24.4, 40.1], "PBEsol": [19.0, 25.2, 41.6], "LDA": [18.8, 24.9, 40.5]}, "mean_optical_permittivity": {"r²SCAN+rVV10": 4.64, "r²SCAN": 4.61, "PBEsol": 5.03, "LDA": 5.06}, "gap_eV": {"r²SCAN+rVV10": 4.4, "r²SCAN": 4.43, "PBEsol": 3.97, "LDA": 3.97, "HSE06": 5.6}, "lattice_constants_A": {"r²SCAN+rVV10": [5.222, 5.095, 5.099], "r²SCAN": [5.243, 5.105, 5.114], "PBEsol": [5.215, 5.092, 5.1], "LDA": [5.16, 5.053, 5.056]}, "share_of_Hf_and_Zr_with_eight_bonds_of_those_that_vacancies_allow": {"r²SCAN+rVV10": 0.27, "r²SCAN": 0.23, "PBEsol": 0.23, "LDA": 0.27}, "what_explains_them_in_r²SCAN+rVV10": {"angles_deg": [92.1, 93.0, 92.6], "volume_per_cation_site_A3": 33.81, "density_g_per_cm3": 9.904, "by_element": {"Sc": {"coordination": 5.6, "bond_A": 2.122, "bader_charge_e": 2.11, "mean_born_charge_e": 3.85, "shift_against_O_pm_per_MV_per_cm": 1.48}, "Hf": {"coordination": 6.5, "bond_A": 2.13, "bader_charge_e": 2.73, "mean_born_charge_e": 5.15, "shift_against_O_pm_per_MV_per_cm": 1.32}, "O": {"coordination": 3.3, "bond_A": 2.131, "bader_charge_e": -1.37, "mean_born_charge_e": -2.57}}, "mean_stress_in_the_plane_GPa": 3.5, "anions'_mean_tetragonal_shift_along_a_b_c_A": [0.3, 0.0, 0.02], "vacancies'_and_guest_anions'_sites": [{"what": "anion vacancy", "bonded_sites": ["Hf", "Hf", "Hf", "Sc"], "nearest_dopant_A": 2.1}], "effective_polar_frequency_per_cm": 256, "ions'_part_of_the_permittivity_33": {"linear": 30.8, "between fields of ±1 MV/cm": 30.9}}}, "monoclinic (P2₁/c)": {"orientation": "It has its long axis (when stress-free) at about 55° to the film's normal, its twofold axis at about 55° to the film's normal and the normal within its obtuse angle.", "mean_static_permittivity": {"r²SCAN+rVV10": 18.3, "r²SCAN": 18.7, "PBEsol": 19.3, "LDA": 18.4}, "static_permittivity_normal_to_the_film": {"r²SCAN+rVV10": 18.4, "r²SCAN": 18.7, "PBEsol": 19.3, "LDA": 18.4}, "static_permittivity's_principal_values": {"r²SCAN+rVV10": [15.3, 18.9, 20.8], "r²SCAN": [15.4, 19.3, 21.4], "PBEsol": [15.9, 20.1, 22.0], "LDA": [15.3, 19.2, 20.8]}, "mean_optical_permittivity": {"r²SCAN+rVV10": 4.65, "r²SCAN": 4.62, "PBEsol": 5.04, "LDA": 5.07}, "gap_eV": {"r²SCAN+rVV10": 4.14, "r²SCAN": 4.26, "PBEsol": 3.75, "LDA": 3.65, "HSE06": 5.33}, "lattice_constants_A": {"r²SCAN+rVV10": [5.128, 5.312, 4.962], "r²SCAN": [5.149, 5.32, 4.977], "PBEsol": [5.126, 5.313, 4.957], "LDA": [5.076, 5.275, 4.913]}, "what_explains_them_in_r²SCAN+rVV10": {"angles_deg": [91.1, 95.8, 91.2], "volume_per_cation_site_A3": 33.6, "density_g_per_cm3": 9.964, "by_element": {"Sc": {"coordination": 6.1, "bond_A": 2.129, "bader_charge_e": 2.11, "mean_born_charge_e": 3.89, "shift_against_O_pm_per_MV_per_cm": 0.55}, "Hf": {"coordination": 6.6, "bond_A": 2.124, "bader_charge_e": 2.72, "mean_born_charge_e": 5.12, "shift_against_O_pm_per_MV_per_cm": 0.54}, "O": {"coordination": 3.4, "bond_A": 2.123, "bader_charge_e": -1.36, "mean_born_charge_e": -2.56}}, "mean_stress_in_the_plane_GPa": 0.2, "vacancies'_and_guest_anions'_sites": [{"what": "anion vacancy", "bonded_sites": ["Hf", "Hf", "Sc"], "nearest_dopant_A": 2.1}], "effective_polar_frequency_per_cm": 335, "ions'_part_of_the_permittivity_33": {"linear": 14.6, "between fields of ±1 MV/cm": 14.6}}}}, "changes": {"from": "HfO2 with Sc on 6.25% of the cation sites and compensating vacancies on 1.56% of the O sites, as a (111) film at 0% biaxial strain", "the polar phase's static permittivity normal to the film": {"r²SCAN+rVV10": 3.7, "r²SCAN": 5.4, "PBEsol": 4.4, "LDA": 3.7, "methods_agree_on_the_sign": "yes"}, "the polar phase's e33, in C/m²": {"r²SCAN+rVV10": -0.69, "r²SCAN": -2.08, "PBEsol": -0.82, "LDA": -0.2, "methods_agree_on_the_sign": "yes"}, "the polar phase's d33 with its plane clamped, in pm/V": {"r²SCAN+rVV10": 3.01, "r²SCAN": 2.58, "PBEsol": 3.38, "LDA": 3.51, "methods_agree_on_the_sign": "yes"}, "the tetragonal phase's static permittivity normal to the film, with its fourfold axis at about 55° to the film's normal": {"r²SCAN+rVV10": -5.4, "r²SCAN": -5.8, "PBEsol": -4.6, "LDA": -4.0, "methods_agree_on_the_sign": "yes", "note": "In at least one method the other case's tetragonal cell is far from its pure phase."}}, "r²SCAN+rVV10_structure_of_the_polar_phase": {"cell_A": [[10.582, -0.183, -0.206], [-0.18, 10.156, -0.206], [-0.18, -0.183, 10.208]], "fractional_positions": {"Sc": "0.9827 0.9926 0.9962; 0.7813 0.4749 0.7375", "Hf": "0.9834 0.9892 0.5037; 0.0128 0.7546 0.7508; 0.0164 0.7581 0.2462; 0.9814 0.4902 0.9987; 0.9846 0.4908 0.4974; 0.0163 0.2559 0.7511; 0.0143 0.2543 0.2427; 0.7683 0.9940 0.7477; 0.7708 0.9992 0.2548; 0.7406 0.7690 0.0176; 0.7349 0.7568 0.5036; 0.7672 0.4970 0.2520; 0.7366 0.2572 0.0023; 0.7346 0.2567 0.4993; 0.4846 0.9871 0.9964; 0.4828 0.9932 0.4978; 0.4901 0.7589 0.7347; 0.5120 0.7559 0.2480; 0.4875 0.4884 0.0044; 0.4883 0.4878 0.5051; 0.5168 0.2578 0.7489; 0.5156 0.2558 0.2455; 0.2616 0.9997 0.7509; 0.2668 0.9973 0.2485; 0.2331 0.7587 0.0026; 0.2306 0.7609 0.5009; 0.2693 0.4941 0.7556; 0.2676 0.4959 0.2531; 0.2340 0.2585 0.0050; 0.2329 0.2594 0.5011", "O": "0.8490 0.8555 0.8754; 0.8847 0.8573 0.6283; 0.8584 0.8611 0.3787; 0.8854 0.8616 0.1313; 0.9190 0.5996 0.8321; 0.8247 0.5938 0.5701; 0.9346 0.5964 0.3257; 0.8187 0.5975 0.0764; 0.8673 0.3490 0.8737; 0.8907 0.3557 0.6227; 0.8565 0.3616 0.3740; 0.8874 0.3650 0.1259; 0.9333 0.0914 0.8200; 0.8167 0.0911 0.5737; 0.9346 0.0981 0.3335; 0.8218 0.1021 0.0854; 0.6036 0.8541 0.8789; 0.6283 0.8926 0.6274; 0.6083 0.8898 0.3782; 0.6375 0.8994 0.1276; 0.5838 0.6492 0.5970; 0.6802 0.6572 0.3273; 0.5772 0.6566 0.0783; 0.6148 0.3935 0.8775; 0.6375 0.3873 0.6239; 0.6095 0.3920 0.3766; 0.6372 0.3917 0.1265; 0.6789 0.1488 0.8290; 0.5709 0.1572 0.5761; 0.6793 0.1570 0.3241; 0.5701 0.1570 0.0730; 0.3523 0.8613 0.8704; 0.3786 0.8689 0.6205; 0.3568 0.8614 0.3716; 0.3904 0.8607 0.1220; 0.4427 0.5969 0.8353; 0.3318 0.6108 0.5932; 0.4340 0.5998 0.3385; 0.3248 0.5983 0.0831; 0.3624 0.3597 0.8784; 0.3889 0.3640 0.6296; 0.3582 0.3645 0.3802; 0.3871 0.3607 0.1299; 0.4347 0.0920 0.8252; 0.3185 0.0999 0.5770; 0.4333 0.0979 0.3284; 0.3227 0.0940 0.0745; 0.1081 0.8885 0.8772; 0.1321 0.8951 0.6260; 0.1096 0.8922 0.3787; 0.1404 0.8876 0.1295; 0.1788 0.6532 0.8267; 0.0737 0.6575 0.5770; 0.1808 0.6555 0.3276; 0.0715 0.6562 0.0753; 0.1141 0.3954 0.8776; 0.1400 0.3972 0.6256; 0.1091 0.3902 0.3751; 0.1374 0.3950 0.1262; 0.1817 0.1608 0.8256; 0.0707 0.1589 0.5761; 0.1821 0.1582 0.3225; 0.0737 0.1583 0.0743"}}, "notes_on_the_results": {"doubts": ["The methods disagree widely on the polar phase's e33, in C/m²: from -3.15 to -1.46.", "In every method the tetragonal cell has distorted with the cell's own period, and only 23 to 27% of the Hf and Zr that could have eight bonds keep them. That can halve its permittivity."]}, "run_times": ["one phase's search with PET-MAD, and its r²SCAN+rVV10 relaxations in our DFT code, 3 runs (95 atoms): 795 to 1,087 s each on 4 vCPUs (AMD EPYC).", "one phase's search with PET-MAD, and its r²SCAN+rVV10 relaxations in our DFT code, 3 runs (95 atoms): 920 to 1,996 s each on 8 vCPUs (AMD EPYC).", "one phase's r²SCAN+rVV10 relaxations in our DFT code as a clamped film, with starts and steps from PET-MAD, 3 runs (95 atoms): 238 to 1,179 s each on 8 vCPUs (AMD EPYC 9755).", "r²SCAN+rVV10 relaxations and responses to fields and strains, for 3 phases, in our DFT code (95 atoms): 20,034 s on 8 vCPUs (Intel Xeon).", "the phases relaxed again in r²SCAN, in our DFT code, with steps from PET-MAD (95 atoms): 958 s on 8 vCPUs (Intel Xeon).", "r²SCAN relaxations and responses to fields and strains, for 3 phases, in our DFT code (95 atoms): 3,221 s on 16 vCPUs (Intel Xeon).", "the phases relaxed again in PBEsol, in our DFT code, with steps from PET-MAD (95 atoms): 701 s on 8 vCPUs (Intel Xeon).", "PBEsol relaxations and responses to fields and strains, for 3 phases, in our DFT code (95 atoms): 1,889 s on 16 vCPUs (Intel Xeon).", "the phases relaxed again in LDA, in our DFT code, with steps from PET-MAD (95 atoms): 612 s on 8 vCPUs (Intel Xeon).", "LDA relaxations and responses to fields and strains, for 3 phases, in our DFT code (95 atoms): 2,104 s on 16 vCPUs (AMD EPYC).", "HSE06 single points in our DFT code, with a search for lower electronic states (95 atoms): 1,941 s on 16 vCPUs (Intel Xeon)."]}